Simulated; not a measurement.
{"molecule": "GeHBr2", "what": "The cross section and rate for the ionisation of dibromogermyl radical by electrons, with its polarisability, in the gas", "formula": "HBr2Ge", "about": "Each species is calculated as one molecule in vacuum, in its lowest form found. Molecules are chosen to fill series, and some have never been made.", "series": ["The ions of MHBr2, in the gas", "The ions of GeBr2X, in the gas", "The ions of GeHX2, in the gas", "The ions of GeHₙBr2, in the gas", "The ions of GeH₃₋ₙBrₙ, in the gas", "The ions of GeHBrₙ, in the gas"], "method": {"structure": "The lowest form found of the neutral, a doublet, from starts that the learned potential OrbMol-v2 proposed. It was relaxed in ωB97X-D3(BJ), in PySCF.", "cross_section": "The binary-encounter-Bethe (BEB) model of Kim and Rudd (Phys. Rev. A 50, 3954), a formula with no fitted constant, on the binding and kinetic energies of Hartree–Fock orbitals from PySCF 2.15.1. Those are in def2-TZVP. The level with the largest share (93%) of the orbital that ωB97X-D3(BJ)'s ion lacks is moved to ωB97M-V's vertical ionisation energy, as is any that lies above that, and the others keep Hartree–Fock's energies, which are often too deep. The rates depend strongly on those levels, so they're rougher than the peak. It's the total over all the ions that a collision gives, but leaves out excitation followed by autoionisation. Orbitals of like energies are listed together. Atoms beyond Ne have that basis uncontracted, and SBKJC core potentials, after Huo and Kim (Chem. Phys. Lett. 319, 576). Ionisation from those cores is left out.", "on_G₀W₀'s_levels": "The same sum, on ωB97X-D3(BJ)'s orbitals in that basis, with their binding energies from PySCF's G₀W₀ (density-fitted, by analytic continuation), and with no level moved. Each estimates a band of the photoelectron spectrum, without spin–orbit coupling, though beyond about 20 eV a real band often breaks up into satellites. Levels that DFT puts deeper than 40 eV only keep DFT's energies, and are marked so. A level's make-up is Löwdin's, in the free atoms' orbitals. Each spin has levels of its own, which only roughly stand for the ion's multiplets.", "dipole_and_polarisability": "ωB97M-V without its VV10 term, in PySCF, with all electrons in x2c-TZVPPall and diffuse functions. The polarisability is the electronic part alone, from the dipole in small static fields."}, "checks_against_measurements": ["On 13 measured peak cross sections of main-group molecules (etchants, CO2 and halides of Si, Ga, Ge and Sn), BEB on Hartree–Fock's levels is off by a mean of 1.54 Å² (20.6%), and it misses the limits that were set beforehand (20% in values, 50% in their differences, and 85% of those with the right sign). Its mean signed error is -9.8%, and its largest is 3.71 Å². Its differences between related molecules are 38% off, and 10 of the 11 that are clearly not zero have the right sign. On those 13, BEB on G₀W₀'s levels is off by 22.7%, and misses the limits too. On 7 more (alcohols, oxides of nitrogen and C2H2), which are too few to judge, the two are off by 12.5% and 20.6%, or 16.1% and 19.5% with a rough value for SiMe4.", "The rates, and the cross sections away from the peak, aren't checked.", "On 240 measured photoelectron bands up to 20 eV, of 50 small closed-shell molecules with no metal (matched in order), G₀W₀ is off by a mean of 0.24 eV (1.6%) and at most 1.0 eV, which passes the limit of 3% that was set beforehand. On 58 measured first bands of closed shells, many with heavy atoms, G₀W₀ is off by a mean of 0.15 eV (1.3%) and at most 0.5 eV, which passes the limit of 3% that was set beforehand. Radicals' aren't checked.", "On 16 measured polarisabilities (of hydrides, halides, three metallocenes and OsO4), ωB97M-V is off by a mean of 0.31 Å³ (3.6%), which passes the limit of 6% that was set beforehand, as do its trends. It had no case like this one, so this counts as unchecked."], "vertical_ionisation_energy_eV": {"ωB97M-V": 8.94, "PBE0-D3(BJ)": 8.89, "r²SCAN-D4": 8.9, "B2GP-PLYP-D3(BJ)": 8.85, "CCSD(T)": 8.86}, "Hartree–Fock_orbitals_[binding_eV,kinetic_eV,electrons]": [[9.7, 16.8, 1, "moved to the ionisation energy"], [11.4, 18.5, 3], [11.6, 17.9, 2], [11.8, 17.9, 1], [12.1, 16.1, 1], [12.8, 15.1, 1], [13.2, 17.1, 1], [13.7, 14.7, 1], [13.7, 17.3, 1], [14.4, 14.6, 1], [18.7, 11.8, 1], [20.0, 11.4, 1], [28.0, 13.4, 2], [28.7, 11.9, 2]], "BEB_cross_section_Å²": {"10 eV": 0.131, "12 eV": 0.546, "15 eV": 2.46, "20 eV": 5.53, "30 eV": 9.14, "50 eV": 11.4, "70 eV": 11.5, "100 eV": 10.7, "200 eV": 7.89, "500 eV": 4.37, "1000 eV": 2.59}, "its_peak": {"eV": 60, "Å²": 11.6}, "BEB_rate_coefficient_for_Maxwellian_electrons_m³_per_s": {"kT = 2 eV": {"value": 3.9e-16, "with_the_methods'_highest_and_lowest_ionisation_energies": [3.9e-16, 4e-16]}, "kT = 3 eV": {"value": 3.1e-15, "with_the_methods'_highest_and_lowest_ionisation_energies": [3.1e-15, 3.2e-15]}, "kT = 5 eV": {"value": 2e-14, "with_the_methods'_highest_and_lowest_ionisation_energies": [2e-14, 2e-14]}, "kT = 10 eV": {"value": 9.4e-14, "with_the_methods'_highest_and_lowest_ionisation_energies": [9.4e-14, 9.4e-14]}}, "on_G₀W₀'s_levels": {"G₀W₀_levels_[binding_eV,kinetic_eV,electrons,make-up]": [[9.1, 17.0, 1, "39% Br 4p, 37% Ge 4p"], [10.9, 18.7, 3, "99% Br 4p"], [11.2, 18.1, 3, "92% Br 4p"], [11.6, 15.8, 1, "86% Br 4p"], [12.0, 15.2, 1, "76% Br 4p, 21% Ge 4p"], [12.7, 17.2, 1, "77% Br 4p"], [13.0, 14.7, 1, "45% Br 4p, 30% Ge 4p"], [13.0, 17.3, 1, "77% Br 4p"], [13.5, 14.8, 1, "39% Br 4p, 31% Ge 4p"], [17.5, 11.8, 1, "45% Ge 4s, 23% Br 4p"], [18.1, 11.6, 1, "49% Ge 4s, 20% Br 4p"], [24.2, 13.6, 2, "89% Br 4s"], [24.7, 12.0, 2, "82% Br 4s"]], "BEB_cross_section_Å²": {"10 eV": 0.105, "12 eV": 0.78, "15 eV": 3.05, "20 eV": 6.37, "30 eV": 10.3, "50 eV": 12.6, "70 eV": 12.6, "100 eV": 11.6, "200 eV": 8.49, "500 eV": 4.68, "1000 eV": 2.76}, "its_peak": {"eV": 58, "Å²": 12.7}, "BEB_rate_coefficient_for_Maxwellian_electrons_m³_per_s": {"kT = 2 eV": 4.7e-16, "kT = 3 eV": 3.7e-15, "kT = 5 eV": 2.3e-14, "kT = 10 eV": 1.1e-13}, "agreement": "Its first level, at 9.10 eV, is 2% above ωB97M-V's vertical ionisation energy without its spin–orbit shift. Its peak is 10% above that on Hartree–Fock's levels, and its rate at kT = 3 eV is 19% above theirs."}, "in_ωB97M-V": {"dipole_moment_D": 1.59, "mean_polarisability_Å³": 11.7}, "atoms_in_ωB97X-D3(BJ)_Å": "Ge 0.000 0.000 0.000; H 1.152 -0.893 -0.520; Br 0.771 2.158 0.066; Br -0.483 -0.673 2.138", "run_times": ["ωB97X-D3(BJ) relaxations of a neutral species, with its vibrations, and its single points in four functionals and with spin–orbit coupling, and its ions at that structure, its Hartree–Fock orbitals and its dipole in small fields, in PySCF (4 atoms): 259 s on 4 vCPUs (Intel Xeon).", "ωB97X-D3(BJ) single points of a neutral and its cation, with the neutral's Hartree–Fock orbitals and G0W0 levels, in PySCF (4 atoms): 60 s on 4 vCPUs (Intel Xeon)."]}